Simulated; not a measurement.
{"film": "amorphous In–Si oxide (In:Si = 14:1)", "defect": "a proton", "series": "Protons in whole cells of amorphous oxides, from film to film", "method": "Plane-wave PAW DFT in our DFT code, at the one k-point (¼, ¼, ¼) and at the film's own fixed lattice. r²SCAN found the structures, with the middle of a smooth cutoff at 330 eV in the searches and then at 540 eV. HSE06, DD-PBE0 and HISS are single points at those structures, at 510 eV. DD-PBE0 has 1/ε∞ = 0.252 of exact exchange, by the film's calculated ε∞, and HISS is a double range-separated hybrid. An even number of electrons was relaxed without spin, and then tested for a lower magnetic state in r²SCAN, but not in the hybrids. \"HSE06, relaxed\" has each structure converged again in HSE06. The search alone was at the k-point (½, ½, ½). A site is named by the metals about its O in the perfect film. The proton was relaxed from three starts on every O, and from more on the lower ones, with no anneal of the film. The hydride was relaxed in holes throughout the cell, and again about the lowest. A minimum or a hop wasn't kept if its atoms that move over 0.5 Å are 20 or more, and form a chain across the cell, and so join their own images. A glass can relax for good when it's disturbed. So at low or limiting minima the defect was undone and the film relaxed, and any gain of over 0.05 eV was added back there, and at each minimum that is nearer to that film than to the first. That test can miss a gain, so a low site may still owe some of its depth to one. It can also find a gain that a form hadn't taken, which puts that form too high. At −1, H was also searched throughout the cell as a hydroxyl beside two electrons that metals trap, mostly by drawing two metals together as the O between them made way, or by making room for a lone pair on any Sn, Sb or Ge. That search was at (¼, ¼, ¼), and passed over any form whose undoing left the glass itself lower. Each such form has its own correction for images. It had no hops, so how fast it arises is unknown. Hops between those minima were then tried in rounds, the likeliest to carry the flow first, by nudged elastic bands or from guessed saddles, and each saddle was converged and relaxed down both sides. It gets the lesser of their gains, and lies no lower than either. A converged elastic band also joins its own ends, at its top, and a low one that failed to was run longer, with twice the images. A band can step over a narrow saddle or a gain, or pass through a minimum or a hop that spans the cell, and so may join its ends too low. The search paired only minima whose O lie within 3.5 Å in the perfect film, and tried at most two hops between two O. But the film can shift two O together, so a last stage also allowed pairs whose O lie further apart, and any hop that was guessed to be low. It tried those that were likely to lower the way across, in up to six rounds. The long-range barrier is the top of the lowest way that was found from a site to its own periodic image, over the cell's lowest site, without the zero-point energy. The diffusivity D is that of one defect in equilibrium on the whole periodic network, as the mean of three axes. The search aims at the lowest way in any direction, so D is often that of one channel, which repeats from cell to cell. Rates are from harmonic transition-state theory with quantum modes and no thermal expansion, times Skodje and Truhlar's tunnelling factor for a parabolic barrier. A prefactor is one saddle's rate divided by exp(−barrier/kT), so it includes the zero-point energy, which the barrier leaves out. Every method's rate has r²SCAN's prefactor, in which any other mode within 15 cm⁻¹ of zero counts as 15. The modes are the whole cell's, at the search's settings. A site's share of the time includes its vibrations' free energy, and a rate from the lowest site counts only for that site's share. Only the sites and saddles that matter most were converged at 540 eV, and have their own hybrids and modes. The rest keep the search's energies, moved as those moved on average, though a hybrid can reorder them by a few tenths of an eV. A step's free energy is never taken as lower than that of either end. Where unconverged minima more than halved D in that way, the weightiest were converged too. A missed hop would make D too low, and a missed deeper site too high. A real film also has rarer and deeper sites than one cell, and other defects that trap, so fewer defects should move more slowly there. A formation energy has the Fermi level at the same method's conduction edge, with the atoms at rest, counts O from ½O₂ and H from ½H₂, and has Kumagai and Oba's correction for a charge's images, as the mean over the cell's converged structures at that charge. The level is the Fermi level at which the lowest forms that were found at the two charges tie, wherever they lie in the cell. It's counted from that edge, so one in the gap is negative. D at the edge is for the Fermi level at the conduction edge, if the proton freely becomes the cell's lowest hydride or, where that was searched, its lowest hydroxyl beside two trapped electrons, which are assumed not to move. It counts H's own three modes in each. A hydride can in fact hop, which may raise it by several decades where the (+1/−1) level is in the gap, while a lower form at −1 would lower it. A metal counts as bonded to O and to H within 2.65 and 2.45 Å for In and 2.15 and 1.95 Å for Si. A bond to O is broken or made if it passes that by 0.15 Å on both sides.", "film's_making": "The film is modelled by 6 cubic and periodic cells of 152 atoms, with no surface and no hydrogen of their own. They're fully oxidised (In at +3, Si at +4), so no cation dopes them, and they have no carriers. A learned potential cooled each from a melt, at 30 K/ps from 1,900 to 700 K, at no pressure. Its cations began mixed at random, and cells so small can't show whether they would separate. 1 more of this film's cells was dropped for beginning to crystallise. r²SCAN relaxed the cells to zero pressure, though a cube keeps a shear stress, mostly of 1 to 2 GPa, and aged them: it put a vacancy (neutral, and +2) or a proton at each O, or a hydride beside each metal atom, relaxed, undid that and relaxed again, and kept forms that were over 0.04 eV lower with no O–O or metal–metal bond. A wider search can still find lower ones. A sputtered or ALD film isn't made so, and its structure may differ.", "known_errors": "The following tests are of the same methods in amorphous In–Ga–Zn oxides, and not in this film. In six cells of different compositions, r²SCAN's search went on with more starts at every O and about 70% more hops, but within its limits on which minima it pairs. That moved the barrier by at most 0.04 eV (3%), and D at 300 °C by at most 0.4 of a decade. An anneal by a learned potential, of 32 ps at up to 900 K, then led to a deeper site in two, by 0.12 and 0.18 eV (9 and 15% of the barrier, and about a decade in D), or in all six, by up to 0.5, if changes that span the cell count. In 14 cells the lowest site and the two weightiest saddles were converged again in a cell eight times as large, in r²SCAN at the lower cutoff and with no new search. The heights of 27 saddles moved by 0.12 eV (root mean square; 9% of the mean barrier), and by up to 0.3, while 1 didn't converge. None of those cells was of lowered density. Some of a site's depth in a hybrid may be a gain of the film's that r²SCAN lacks. The remaining tests were of single hops in such films. At the full cutoff and with opposite finite differences, 12 hops' r²SCAN prefactors moved by 0.08 of a decade (root mean square; 20%), but the harmonic approximation itself wasn't tested. At the same structures, 31 r²SCAN barriers differed in VASP by 0.05 eV (root mean square; 6%). Against the RPA at the same structures, 36 barriers of defects with H were on average 12% lower in r²SCAN, and 7 to 8% in HSE06 and DD-PBE0, while HISS's scattered by 12%. For 24 of bare vacancies, the root mean square difference was 5% in HSE06 and DD-PBE0, 10% in r²SCAN and 14% in HISS.", "lab_check": "Nothing that this method gives for defects in this film has been checked against measurements. Against six measured amorphous oxides with Sn or Mg, HSE06's gaps were on average 31% too narrow, and HISS's and DD-PBE0's 12 and 15% off (root mean squares). What follows is of the same method in oxides of In, Ga and Zn alone. For H⁺ in crystalline In₂O₃, HSE06's diffusivity at 450 °C was 6 times the measured one, within our bar of 30 times, but its activation energy was 44% (0.21 eV) too high, which misses our bar of 25%. In amorphous InGaZnO₄, HSE06's diffusivity (a geometric mean of eight cells) was off from four measured ones by a factor of 12 (from the logarithms' root mean square), within the bar of 30, being about 12 times too low at 100 °C and 19 times too high at 400. Its activation energy was 54% (0.44 eV) over the slope through those four, which misses the bar of 25%, and the other methods' were 46 to 68% over. The search was widened after the first comparison, in which HSE06 had a factor of 14 and 61%. The four are from one study, by way of a later paper's figure, of films rich in H whose ratio we took to be 1:1:1, and don't lie on one line: deuterium's slope up to 200 °C is 0.89 eV, and H's from 300 °C is 1.29. In crystalline ZnO, where we set no bar as measured slopes disagree, HSE06's diffusivity at 300 °C was about 85 times two measured ones, which traps may lower. Models of films' anneals and transistors' drift that were built on like calculations have missed their tests against measurements.", "cell": {"name": "cell 2", "atoms": "In56 Si4 O92", "side_Å": 12.6, "film's_density_g/cm³": 6.66, "defects_per_cm³": "5e+20"}, "search": "414 relaxations and 365 tried hops (5 of them in the last stage) gave 265 minima and 286 saddles that were kept. Of those, 5 sites and 17 tops were converged at 540 eV and kept, which in r²SCAN at 300 °C have 99% of the defect's time and 92% of the resistance. The main ones are given.", "lowest_sites": [{"site": "O 85 (In3)", "hydrogen": [{"nearest_O_Å": 1.012, "next_O_Å": 1.53, "between_those_O_Å": 2.53, "nearest_O's_metals": "In at 2.17 Å (6 O), In at 2.17 Å (6 O), In at 2.19 Å (5 O)", "Bader_charge_e": 0.65}], "film's_change": {"furthest_move": "O by 0.27 Å"}, "over_the_lowest_eV": {"r²SCAN": 0.0, "HSE06": 0.0, "DD-PBE0": 0.0, "HISS": 0.0, "HSE06, relaxed": 0.0}, "share_of_the_defect's_time_in_r²SCAN": {"100 °C": "29%", "400 °C": "27%"}}, {"site": "O 85 (In3)", "hydrogen": [{"nearest_O_Å": 1.01, "next_O_Å": 1.53, "between_those_O_Å": 2.53, "nearest_O's_metals": "In at 2.16 Å (6 O), In at 2.17 Å (6 O), In at 2.19 Å (5 O)", "Bader_charge_e": 0.65}], "film's_change": {"furthest_move": "O by 0.38 Å", "bonds_broken": "2 In–O", "bonds_made": "1 In–O"}, "over_the_lowest_eV": {"r²SCAN": 0.01, "HSE06": 0.02, "DD-PBE0": 0.02, "HISS": 0.03, "HSE06, relaxed": 0.0}, "share_of_the_defect's_time_in_r²SCAN": {"100 °C": "71%", "400 °C": "70%"}}], "lowest_way_across_in_r²SCAN": {"steps": 21, "sites": "O 139 (In4), O 118 (In3), O 85 (In3), O 125 (In4), O 90 (In4), O 73 (In3), O 126 (In4), O 99 (In3), O 139 (In4)"}, "limiting_steps": [{"step": "the proton moves to another O", "top": "a saddle", "sites": ["In4", "In3"], "H_moves_Å": 0.64, "film's_change": {"furthest_move": "In by 0.18 Å"}, "hydrogen": [{"nearest_O_Å": 1.128, "next_O_Å": 1.33, "between_those_O_Å": 2.44, "nearest_O's_metals": "In at 2.11 Å (5 O), In at 2.31 Å (6 O), In at 2.33 Å (6 O)", "Bader_charge_e": 0.6}], "atoms_within_3.5_Å_of_the_moving_H_xyz": "H 0.00 0.00 0.00; O 0.57 0.67 -0.71; O -0.79 -0.90 0.58; In 1.08 -1.15 -1.65; In -1.14 0.73 2.03; O -2.24 1.29 0.02; In -2.39 -0.77 -0.81; O 0.72 -0.09 2.60; In -0.65 2.65 -0.48; In 0.71 -2.10 1.94; O 1.59 -2.49 0.12; In 2.69 1.52 -0.99; O -0.49 2.82 1.79; O 3.32 0.65 0.86", "imaginary_wavenumber_cm⁻¹": 348, "over_the_lowest_site_eV": {"r²SCAN": 1.08, "HSE06": 1.04, "DD-PBE0": 1.05, "HISS": 1.03, "HSE06, relaxed": 1.05}, "prefactor_from_r²SCAN's_lowest_site_THz": {"100 °C": 150.0, "200 °C": 92.0, "300 °C": 68.0, "400 °C": 56.0}, "share_of_the_network's_resistance_in_r²SCAN": {"100 °C": "28%", "400 °C": "15%"}}, {"step": "the proton turns on its O", "top": "a shallow minimum, from which the path falls with no saddle", "sites": ["In3"], "H_moves_Å": 0.93, "film's_change": {"furthest_move": "O by 0.81 Å", "move_over_0.5_Å": "2 O", "bonds_broken": "1 In–O", "bonds_made": "2 In–O"}, "hydrogen": [{"nearest_O_Å": 1.037, "next_O_Å": 1.52, "between_those_O_Å": 2.52, "nearest_O's_metals": "In at 2.12 Å (5 O), In at 2.31 Å (6 O), In at 2.36 Å (6 O)", "Bader_charge_e": 0.6}], "atoms_within_3.5_Å_of_the_moving_H_xyz": "H 0.00 0.00 0.00; O 0.49 0.58 -0.71; O -0.91 -1.04 0.63; In 1.00 -1.26 -1.62; In -1.23 0.61 2.04; O -2.32 1.19 0.04; O 0.63 -0.19 2.63; In -0.74 2.58 -0.45; In -2.47 -0.89 -0.78; In 0.58 -2.19 1.94; O 1.51 -2.58 0.14; In 2.62 1.43 -0.97; O -0.57 2.71 1.82; O 3.24 0.55 0.88; O 1.41 3.12 -0.26", "over_the_lowest_site_eV": {"r²SCAN": 1.07, "HSE06": 1.03, "DD-PBE0": 1.03, "HISS": 0.99, "HSE06, relaxed": 0.98}, "share_of_the_network's_resistance_in_r²SCAN": {"100 °C": "28%", "400 °C": "14%"}}, {"step": "the proton turns on its O", "top": "a saddle", "sites": ["In4"], "H_moves_Å": 2.06, "film's_change": {"furthest_move": "In by 0.43 Å", "bonds_broken": "1 In–O", "bonds_made": "1 In–O"}, "hydrogen": [{"nearest_O_Å": 0.964, "next_O_Å": 2.15, "between_those_O_Å": 2.99, "nearest_O's_metals": "In at 2.12 Å (5 O), In at 2.21 Å (6 O)", "Bader_charge_e": 0.56}], "atoms_within_3.5_Å_of_the_moving_H_xyz": "H 0.00 0.00 0.00; O -0.62 0.67 0.31; O 2.07 -0.53 -0.20; O -1.39 -1.05 -1.62; In 1.61 -0.33 1.79; In -1.85 1.16 -1.34; In 1.63 0.84 -1.95; In 0.36 -2.33 -1.60; In -0.40 2.55 1.45; O 0.20 -2.98 0.39; O 1.38 1.73 2.14; O 1.27 2.67 -1.13; In -2.91 -1.57 -0.10; O 1.66 -1.08 -2.69; O 0.35 -0.54 3.41", "imaginary_wavenumber_cm⁻¹": 215, "over_the_lowest_site_eV": {"r²SCAN": 1.05, "HSE06": 0.97, "DD-PBE0": 0.97, "HISS": 0.87, "HSE06, relaxed": 0.98}, "prefactor_from_r²SCAN's_lowest_site_THz": {"100 °C": 3.2, "200 °C": 3.7, "300 °C": 4.2, "400 °C": 4.6}, "share_of_the_network's_resistance_in_r²SCAN": {"100 °C": "22%", "400 °C": "26%"}}, {"step": "the proton moves to another O", "top": "a saddle", "sites": ["In3", "In4"], "H_moves_Å": 2.55, "film's_change": {"furthest_move": "In by 0.57 Å", "move_over_0.5_Å": "1 In", "bonds_broken": "2 In–O", "bonds_made": "1 In–O"}, "hydrogen": [{"nearest_O_Å": 1.194, "next_O_Å": 1.29, "between_those_O_Å": 2.44, "nearest_O's_metals": "In at 2.11 Å (4 O), In at 2.17 Å (6 O), In at 2.58 Å (5 O)", "Bader_charge_e": 0.59}], "atoms_within_3.5_Å_of_the_moving_H_xyz": "H 0.00 0.00 0.00; O -0.06 -0.72 -0.95; O -0.08 1.11 0.66; In -0.71 1.24 -1.62; In 1.73 -1.77 -0.56; In -2.09 1.04 1.38; O -2.56 0.97 -0.68; O 2.81 0.08 -0.51; O -1.84 -0.98 2.03; O 1.60 -2.19 1.49; In 0.02 -1.50 2.74; In 0.67 2.28 2.35; O 1.07 1.72 -2.76", "imaginary_wavenumber_cm⁻¹": 1056, "over_the_lowest_site_eV": {"r²SCAN": 1.28, "HSE06": 1.27, "DD-PBE0": 1.28, "HISS": 1.31, "HSE06, relaxed": 1.27}, "prefactor_from_r²SCAN's_lowest_site_THz": {"100 °C": 6700.0, "200 °C": 2600.0, "300 °C": 1500.0, "400 °C": 1100.0}, "share_of_the_network's_resistance_in_r²SCAN": {"100 °C": "15%", "400 °C": "9%"}, "sets_the_barrier_in": ["r²SCAN", "HSE06", "DD-PBE0", "HSE06, relaxed"]}, {"step": "the proton moves to another O", "top": "a saddle", "sites": ["In4", "In4"], "H_moves_Å": 1.63, "film's_change": {"furthest_move": "O by 0.28 Å"}, "hydrogen": [{"nearest_O_Å": 1.241, "next_O_Å": 1.26, "between_those_O_Å": 2.41, "nearest_O's_metals": "In at 2.15 Å (6 O), In at 2.18 Å (6 O), In at 2.28 Å (6 O)", "Bader_charge_e": 0.61}], "atoms_within_3.5_Å_of_the_moving_H_xyz": "H 0.00 0.00 0.00; O -0.82 0.88 0.29; O 1.20 -0.40 0.00; In 1.08 1.80 0.69; O -0.79 -1.49 -1.70; In 2.07 -0.19 -1.91; In -1.46 0.47 2.44; O 1.67 2.05 -1.30; O -2.34 -1.15 1.43; In -2.70 -1.50 -0.58; O 0.40 1.57 2.72; In 2.13 -2.06 1.14; O 0.16 -2.95 1.20; O -2.76 0.33 -1.66; In -0.96 0.17 -3.10; In -2.63 1.97 -0.27", "imaginary_wavenumber_cm⁻¹": 1296, "over_the_lowest_site_eV": {"r²SCAN": 1.18, "HSE06": 1.23, "DD-PBE0": 1.23, "HISS": 1.33, "HSE06, relaxed": 1.22}, "prefactor_from_r²SCAN's_lowest_site_THz": {"100 °C": 1600.0, "200 °C": 430.0, "300 °C": 220.0, "400 °C": 140.0}, "share_of_the_network's_resistance_in_r²SCAN": {"100 °C": "3%", "400 °C": "8%"}, "sets_the_barrier_in": ["HISS"]}], "long-range_barrier_eV": {"r²SCAN": 1.28, "HSE06": 1.27, "DD-PBE0": 1.28, "HISS": 1.33, "HSE06, relaxed": 1.27}, "its_range_across_methods": {"eV": 0.06, "percent_of_their_mean": 5}, "that_barrier_plus_the_lowest_site's_formation_energy_eV": {"r²SCAN": -0.36, "HSE06": -0.21, "DD-PBE0": 0.11, "HISS": 0.26, "HSE06, relaxed": -0.16}, "level_(+1/−1)_between_the_lowest_forms,_with_H⁻_alone_at_−1,_from_the_conduction_edge_eV": {"r²SCAN": 1.43, "HSE06": 1.34, "DD-PBE0": 1.02, "HISS": 0.96, "HSE06, relaxed": 1.28}, "that_level_with_the_lower_of_H⁻_and_a_hydroxyl_beside_two_trapped_electrons_eV": {"r²SCAN": 0.97, "HSE06": 0.83, "DD-PBE0": 0.52, "HISS": 0.5, "HSE06, relaxed": 0.79}, "methods_agree_on_that_one's_sign": true, "note_on_it": "In r²SCAN it rests on a shallow trap, whose electrons the band may take in a larger cell.", "diffusivity": {"100 °C": {"log10_of_D_in_cm²/s": {"r²SCAN": -17.1, "HSE06": -16.7, "DD-PBE0": -16.7, "HISS": -17.4, "HSE06, relaxed": -16.8}, "range_in_decades": 0.7, "log10_of_D_at_the_edge": "the same", "proton's_over_deuteron's_in_r²SCAN": 1.8}, "200 °C": {"log10_of_D_in_cm²/s": {"r²SCAN": -13.9, "HSE06": -13.6, "DD-PBE0": -13.7, "HISS": -14.1, "HSE06, relaxed": -13.7}, "range_in_decades": 0.5, "log10_of_D_at_the_edge": "the same", "proton's_over_deuteron's_in_r²SCAN": 1.5}, "300 °C": {"log10_of_D_in_cm²/s": {"r²SCAN": -11.9, "HSE06": -11.6, "DD-PBE0": -11.6, "HISS": -11.9, "HSE06, relaxed": -11.7}, "range_in_decades": 0.4, "log10_of_D_at_the_edge": "the same", "proton's_over_deuteron's_in_r²SCAN": 1.4}, "400 °C": {"log10_of_D_in_cm²/s": {"r²SCAN": -10.4, "HSE06": -10.1, "DD-PBE0": -10.2, "HISS": -10.4, "HSE06, relaxed": -10.2}, "range_in_decades": 0.2, "log10_of_D_at_the_edge": "the same", "proton's_over_deuteron's_in_r²SCAN": 1.4}}, "Arrhenius_fit_of_D": {"activation_energy_eV": {"r²SCAN": 1.12, "HSE06": 1.09, "DD-PBE0": 1.09, "HISS": 1.17, "HSE06, relaxed": 1.1}, "log10_of_D0_in_cm²/s": {"r²SCAN": -2.0, "HSE06": -2.0, "DD-PBE0": -2.0, "HISS": -1.7, "HSE06, relaxed": -2.0}}, "notes": ["The defect was undone at 54 minima of charge +1, and the film gained under 0.05 eV at each."], "run_times": ["rough r²SCAN relaxations of a search, in our DFT code, 60 runs (152 atoms): 36 to 418 s each on 4 vCPUs (AMD EPYC, Intel Xeon).", "rough r²SCAN searches for saddles, from guesses or nudged elastic bands, with their descents, in our DFT code, 363 runs (153 atoms): 60 to 4,085 s each on 4 vCPUs (AMD EPYC, Intel Xeon).", "rough r²SCAN nudged elastic bands with twice the images, and their saddles and descents, in our DFT code (153 atoms): 2,264 s on 8 vCPUs (Intel Xeon).", "r²SCAN relaxation and single point, in our DFT code, 6 runs (153 atoms): 130 to 310 s each on 8 vCPUs (AMD EPYC, Intel Xeon).", "single points in HSE06, DD-PBE0, HISS, with the search for lower states, in our DFT code, 4 runs (153 atoms): 615 to 803 s each on 16 vCPUs (AMD EPYC, Intel Xeon).", "HSE06 relaxation and single point, in our DFT code, 4 runs (153 atoms): 20 to 39 s each on one H100.", "the whole cell's rough r²SCAN force constants, by finite differences, in our DFT code, 18 runs (153 atoms): 102 to 162 s each on one H100.", "single points in HSE06, DD-PBE0, HISS, with the search for lower states, in our DFT code, 18 runs (153 atoms): 35 to 57 s each on one H100.", "HSE06 relaxation and single point, in our DFT code, 2 runs (153 atoms): 487 to 741 s each on 16 vCPUs (Intel Xeon).", "r²SCAN saddle search and single point, in our DFT code, 16 runs (153 atoms): 161 to 832 s each on 8 vCPUs (AMD EPYC, Intel Xeon).", "HSE06 saddle search and single point, in our DFT code, 16 runs (153 atoms): 27 to 41 s each on one H100.", "the whole cell's rough r²SCAN force constants, by finite differences, in our DFT code, 3 runs (153 atoms): 1,619 to 5,839 s each on 16 vCPUs (AMD EPYC, Intel Xeon).", "the molecule H₂ in each method, in our DFT code (2 atoms): 55 s on one H200."]}